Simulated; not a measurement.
{"formula": "MgSe2O5", "space_group": "Pbcn", "property": "surface energy and band edges", "of": {"face": "(0 1 0)", "termination": "Mg, with 3 O at 0.08 Å, 2 Se at 0.98 Å, 2 O at 1.54 Å, 2 O at 2.40 Å, 2 Se at 2.97 Å, 3 O at 3.86 Å, Mg at 3.95 Å and Mg at 5.20 Å beneath it as cut"}, "method": {"name": "r²SCAN on a slab, with HSE06 for the band edges that are marked so", "program": "dft", "known_error": "In our tests on ten faces, ionisation energies were on average 0.4 eV off in HSE06 and 0.8 in r²SCAN, and up to 1.1 and 1.7 too low (MgO), and seven faces' affinities 0.3 and 0.4 eV off on average, and up to 0.9 and 1.2; the surface energy is untested."}, "notes": ["The band edges are the crystal's own, and leave out the face's states in the gap.", "The cut breaks 9.7 Mg–O (2.10 Å) bonds per nm², for the two new faces together.", "The slab is bare and stoichiometric. A learned potential (PET-OMat) chose its cut and starting positions, from which r²SCAN relaxed it, with its middle held. A reconstruction may have been missed.", "The remaining notes are on the crystal's structure and ground state.", "The gap in r²SCAN is typically 20 to 30% too narrow, by our tests."], "structure": {"cell": {"a": 6.825, "b": 10.39, "c": 6.044}, "sites": [["Mg", "4c", 0, 0.0601, 0.25], ["Se", "8d", 0.1329, 0.3456, 0.0304], ["O", "4c", 0, 0.4315, 0.25], ["O", "8d", 0.1576, 0.0679, 0.5477], ["O", "8d", 0.1912, 0.2086, 0.1572]], "relaxed_in": "r²SCAN", "starting_structure": "a calculated one from the Materials Project", "slab": {"atoms": 64, "thickness_A": 20.8, "surface_cell": {"a": 6.04, "b": 6.82, "gamma": 90.0}}}, "values": {"surface_energy_J_per_m2": 0.61, "ionisation_energy_eV": 6.85, "electron_affinity_eV": 3.34, "ionisation_energy_hse06_eV": 7.44, "electron_affinity_hse06_eV": 3.04, "gap_at_face_eV": 3.3, "filled_surface_states_above_valence_top_eV": 0.21, "tensile_surface_stress_averaged_over_directions_N_per_m": 0.2, "outer_atoms_move_out_from_slab_middle_A": {"Mg": -0.28}}, "ground_state": {"method": "r²SCAN", "program": "dft", "energy_above_hull_meV_per_atom": 0, "magnetic_order": "none"}, "notes_on_the_results": {"notes": ["Another cut of this face gives 0.62 J/m²."]}, "run_times": {"this_property": ["The learned potential PET-OMat, first guess at the structure, which DFT may not use (32 atoms): 13 s on 4 vCPUs (Intel Xeon).", "The learned potential PET-OMat, screening and relaxations of candidate slabs, 3 runs (at most 128 atoms): from 4.0 min (1 face) to 14 min (12 faces) on 16 vCPUs (AMD EPYC), summing to 24 min.", "r²SCAN relaxation in a fixed cell (64 atoms, 6 k-points, cell with vacuum, 6 steps): 2.8 min on 4 vCPUs (Intel Xeon Platinum 8175M).", "r²SCAN relaxation in a fixed cell, 7 runs (cell with vacuum): from 19 s (32 atoms, 9 k-points, 6 steps) to 1.9 min (128 atoms, 6 k-points, 8 steps) on 16 vCPUs, summing to 6.6 min.", "r²SCAN single point, 7 runs: from 16 s (32 atoms, 24 k-points) to 77 s (64 atoms, 6 k-points, cell with vacuum) on 4 vCPUs, summing to 4.7 min.", "r²SCAN single point, 9 runs: from 15 s (64 atoms, 18 k-points) to 69 s (128 atoms, 6 k-points, cell with vacuum) on 16 vCPUs (Intel Xeon), summing to 5.2 min.", "r²SCAN single point with band energies, 4 runs (cell with vacuum): from 57 s (64 atoms, 12 k-points, bands at 20 k-points) to 4.8 min (128 atoms, 6 k-points, bands at 17 k-points) on 16 vCPUs (Intel Xeon), summing to 8.7 min.", "r²SCAN single point with band energies, 2 runs (32 atoms, 18 k-points, bands at 1 k-point): 17 s each on 4 vCPUs (Intel Xeon).", "HSE06 single point with band energies (32 atoms, 18 k-points, bands at 1 k-point): 50 s on 16 vCPUs (Intel Xeon).", "HSE06 single point, 4 runs (cell with vacuum): from 36 s (64 atoms, 2 k-points) to 1.8 min (64 atoms, 4 k-points) on 16 vCPUs, summing to 4.4 min.", "Together these used 14 vCPU-hours.", "These runs were for 4 cuts of its faces together."]}}